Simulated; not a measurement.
{"formula": "U(P2S6)2", "space_group": "I4_1/a", "property": "surface energy and band edges", "of": {"face": "(1 0 1)", "termination": "2 S, with S at 0.20 Å and P at 0.83 Å beneath it as cut"}, "method": {"name": "r²SCAN+rVV10 on a slab, with HSE06 for the band edges that are marked so", "program": "dft", "known_error": "Magnets with a gap are untested, and on ten faces of other crystals ionisation energies were on average 0.8 eV too low in r²SCAN and 0.4 eV off in HSE06, and up to 1.7 and 1.1 too low."}, "notes": ["The slab was started in the crystal's magnetic order, and no other was tried at the face.", "Its f electrons can settle in other orbitals than the crystal's, which isn't checked directly. In our tests that moved a metal's surface energy by about 0.1 J/m², and made an oxide's far too high.", "The moments are sizes, for each element's outermost atoms, however deep those lie. Each is within a sphere whose radius is about 0.4 of its atom's shortest bond, so a change in that bond at the face changes the value by that alone.", "The cut parts a slightly buckled plane of atoms, and a face that ends in the whole plane can have very different values.", "The cut breaks 5.7 P–S (2.12 to 2.13 Å) bonds per nm², for the two new faces together.", "The slab's atoms weren't shaken in DFT, so any distortion that orders the orbitals at the face may have been missed. In our tests with a U on six faces whose ions have a choice of orbitals, shaking lowered two surface energies, by 12 and 23%.", "The slab is bare and stoichiometric. A learned potential (PET-OMat) chose its cut and starting positions, from which r²SCAN+rVV10 relaxed it, with its middle held. A reconstruction may have been missed.", "The remaining notes are on the crystal's structure and ground state.", "A partly filled 5f shell has several states in r²SCAN, and a calculation can end in one that is up to 0.1 eV per atom above the lowest, with another gap and another ranking of the magnetic orders.", "The ground state's moments on uranium are the spins alone, without the orbital moments that spin–orbit coupling brings. The real moments on uranium, and their order, may be quite different, or they may vanish.", "r²SCAN puts the filled 5f levels of uranium too high and the empty ones too low, so the real gap may be much wider than r²SCAN's.", "With spin–orbit coupling a gap in r²SCAN+rVV10 is usually too narrow, so it needn't be nearer the real one than the gap without.", "r²SCAN+rVV10 can choose the wrong magnetic order, or give one to a crystal that really has none."], "caution": "Some of these results are doubtful; see the notes after them.", "structure": {"origin_choice": 2, "cell": {"a": 12.915, "c": 9.859}, "sites": [["U", "4a", 0, 0.25, 0.125], ["P", "16f", 0.0054, 0.0661, 0.3805], ["S", "16f", 0.0654, 0.4175, 0.5741], ["S", "16f", 0.082, 0.3687, 0.9029], ["S", "16f", 0.0955, 0.4305, 0.2272]], "relaxed_in": "r²SCAN+rVV10", "starting_structure": "a calculated one from the Materials Project", "slab": {"atoms": 102, "thickness_A": 23.5, "surface_cell": {"a": 10.37, "b": 10.39, "gamma": 103.2}}}, "values": {"surface_energy_J_per_m2": 0.35, "ionisation_energy_eV": 6.3, "electron_affinity_eV": 5.47, "ionisation_energy_hse06_eV": 7.33, "electron_affinity_hse06_eV": 4.66, "gap_at_face_eV": 0.83, "tensile_surface_stress_averaged_over_directions_N_per_m": 0.3, "outer_atoms_move_out_from_slab_middle_A": {"S": {"least": 0.11, "greatest": 0.43}}, "moment_within_spheres_of_topmost_atoms_μB": {"U": 1.9}, "their_moment_within_spheres_in_the_crystal_μB": {"U": 1.88}}, "ground_state": {"method": "r²SCAN+rVV10", "program": "dft", "energy_above_hull_meV_per_atom": 0, "magnetic_order": "ferromagnetic", "kind_of_order_is_decided_in_this_method": false}, "notes_on_the_results": {"notes": ["Relaxing moves S atoms by up to 2.2 Å, so the values are of a face that has rearranged, and may no longer end as it was cut.", "The values leave out spin–orbit coupling, which takes the crystal's gap from 0.83 to 0.64 eV, and can move both band edges.", "The remaining notes are on the crystal's structure and ground state.", "The magnetic order is undecided, since the lowest states are too close to rank with confidence.", "A distortion to a lower symmetry strains the crystal by up to 0.3% and shifts atoms by up to 0.02 Å, which is averaged out in the structure that is given."]}, "run_times": {"this_property": ["The learned potential PET-OMat, first guess at the structure, which DFT may not use (34 atoms): 9 s on 4 vCPUs (AMD EPYC).", "The learned potential PET-OMat, screening and relaxations of candidate slabs, 4 runs: from 1.8 min (at most 96 atoms, 1 face) to 10 min (at most 200 atoms, 12 faces) on 16 vCPUs, summing to 18 min.", "r²SCAN+rVV10 relaxation in a fixed cell, 6 runs (spin-polarised, cell with vacuum): from 2.9 min (68 atoms, 6 k-points, 7 steps) to 8.4 min (102 atoms, 9 k-points, 8 steps) on 16 vCPUs (AMD EPYC), summing to 33 min.", "r²SCAN+rVV10 single point, 12 runs (spin-polarised): from 19 s (34 atoms, 36 k-points) to 4.9 min (102 atoms, 9 k-points, cell with vacuum) on 16 vCPUs (AMD EPYC), summing to 20 min.", "r²SCAN+rVV10 single point with band energies, 5 runs (spin-polarised): from 18 s (34 atoms, 3×3×3 k-mesh, bands at 1 k-point) to 7.1 min (102 atoms, 9 k-points, bands at 14 k-points, cell with vacuum) on 16 vCPUs (AMD EPYC), summing to 17 min.", "HSE06 single point with band energies, 2 runs (34 atoms, 16 k-points, bands at 2 k-points, spin-polarised): 12 to 16 min each on 32 vCPUs (AMD EPYC).", "PBEsol+U single point, 2 runs (34 atoms, 9 k-points, spin-polarised): 38 to 89 s each on 4 vCPUs (AMD EPYC).", "PBEsol+U search for the lowest filling of the orbitals (34 atoms, 9 k-points, spin-polarised, light settings): 5.6 min on 4 vCPUs (AMD EPYC).", "HSE06 single point, 3 runs (68 atoms, 4 k-points, spin-polarised, cell with vacuum): 3.0 to 4.0 h each on 32 vCPUs (AMD EPYC), summing to 11 h.", "Together these used 385 vCPU-hours.", "These runs were for 3 cuts of its faces together."]}}